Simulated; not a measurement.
{"formula": "Ga2Te2S", "space_group": "Cc", "property": "lattice thermal conductivity", "of": {"temperature_K": 600}, "method": {"name": "the phonons' Boltzmann equation with three-phonon, four-phonon and isotope scattering, and wave-like tunnelling between branches, on forces from r²SCAN+rVV10", "program": "The DFT code, phono3py 4.13 and FourPhonon 1.3, with our own scripts for the force constants", "known_error": "In our test of r²SCAN near 300 K on 7 crystals with such strongly damped phonons, it was typically a factor of 1.4 from the measured value, and mostly too low."}, "notes": ["Te and S are ordered here on sites with like surroundings, over which a real sample may mix them at random. The conductivity is the ordered model's. Scattering by disorder is left out, so the disordered alloy's may be several times lower, above all where it mixes unlike masses.", "The conductivity is a mean over directions, for the perfect lattice as it is at 0 K, whether or not that survives to this temperature.", "The force constants were fitted to the forces in 142 randomly displaced supercells, with Born charges found by perturbation theory with r²SCAN.", "The strongest bonds set the cubic forces' share, which says little of a loosely held atom.", "The carriers' medians are weighted by the heat that each mode carries, and that of the free path needn't be the product of the other two. These medians follow whichever modes still carry the heat, so more scattering can raise them.", "Branches are counted from the lowest at each wavevector.", "The phonons' mesh has 810 wavevectors, and a listed mode's share of the heat is that of all its equivalent wavevectors together. The modes nearest Γ also stand for the longer waves that the mesh misses, so their shares, and those of the lowest frequencies, depend on the mesh. The four-phonon rates are sampled at random, so the lifetime and share of a mode that is scattered mostly that way can be far off.", "Tunnelling between branches is in the conductivity, and is left out of the shares of the heat and of the medians.", "An element's sites are numbered in the order in which the structure lists them.", "Wavevectors q are in the reciprocal axes of the conventional cell.", "The values leave out spin–orbit coupling.", "The remaining notes are on the crystal's structure and ground state.", "The gap in r²SCAN+rVV10 is typically 20 to 30% too narrow, by our tests.", "With spin–orbit coupling a gap in r²SCAN+rVV10 is usually too narrow, so it needn't be nearer the real one than the gap without."], "caution": "Some of these results are doubtful; see the notes after them.", "values": {"conductivity_W_per_m_K": 0.97, "conductivity_by_axis_W_per_m_K": {"a": 0.88, "b": 0.78, "c": 1.2}, "principal_conductivities_W_per_m_K": [0.78, 0.87, 1.2], "isotopically_pure_conductivity_W_per_m_K": 0.97, "conductivity_in_100_nm_grains_W_per_m_K": 0.73, "conductivity_by_axis_within_one_100_nm_grain_W_per_m_K": {"a": 0.66, "b": 0.59, "c": 0.91}, "frequency_below_which_heat_is_carried_in_100_nm_grains_cm-1": {"50%": 31, "90%": 91}, "percent_of_heat_by_the_lowest_three_branches_in_100_nm_grains": 66, "lattice_thermal_diffusivity_mm2_per_s": 0.68, "isochoric_heat_capacity_MJ_per_m3_K": 1.42, "heat_carriers": {"median_free_path_nm": 27, "median_speed_km_per_s": 1.7, "median_lifetime_ps": 14, "percent_of_heat_capacity_that_carries_half_the_heat": 0.55}, "frequency_below_which_heat_is_carried_cm-1": {"50%": 25, "90%": 78}, "percent_of_heat_by_frequency_cm-1": {"0 to 20": 32, "20 to 40": 39, "40 to 60": 9, "60 to 80": 10, "80 to 100": 3, "100 to 120": 3, "over 120": 4}, "percent_of_heat_by_branch": {"1": 24, "2": 30, "3": 20, "4": 1, "5": 3, "6": 3, "7 to 30": 19}, "modes_that_carry_the_most_heat": [{"branch": 3, "at": "q = (1/5, 0, 0)", "equivalent_wavevectors": 2, "frequency_cm-1": 22, "speed_km_per_s": 3.5, "lifetime_ps": 29, "percent_of_heat": 2.8}, {"branch": 3, "at": "q = (1/5, 1/9, −1/9)", "equivalent_wavevectors": 4, "frequency_cm-1": 24, "speed_km_per_s": 3.1, "lifetime_ps": 22, "percent_of_heat": 2.7}, {"branch": 2, "at": "q = (0, 0, 1/9)", "equivalent_wavevectors": 2, "frequency_cm-1": 13, "speed_km_per_s": 2.1, "lifetime_ps": 70, "percent_of_heat": 2.4}, {"branch": 3, "at": "q = (0, 1/9, 1/9)", "equivalent_wavevectors": 4, "frequency_cm-1": 29, "speed_km_per_s": 3.5, "lifetime_ps": 14, "percent_of_heat": 2.2}, {"branch": 2, "at": "q = (0, 1/9, 1/9)", "equivalent_wavevectors": 4, "frequency_cm-1": 14, "speed_km_per_s": 1.8, "lifetime_ps": 51, "percent_of_heat": 2.2}, {"branch": 3, "at": "q = (0, 1/9, 0)", "equivalent_wavevectors": 2, "frequency_cm-1": 14, "speed_km_per_s": 2.7, "lifetime_ps": 42, "percent_of_heat": 2.1}, {"branch": 2, "at": "q = (0, 1/9, 0)", "equivalent_wavevectors": 2, "frequency_cm-1": 11, "speed_km_per_s": 2.2, "lifetime_ps": 63, "percent_of_heat": 2.0}, {"branch": 1, "at": "q = (1/5, 0, 0)", "equivalent_wavevectors": 2, "frequency_cm-1": 11, "speed_km_per_s": 1.8, "lifetime_ps": 76, "percent_of_heat": 2.0}], "heat_capacity_weighted_anharmonic_linewidth_percent_of_frequency": 4.3, "that_linewidth_without_four_phonon_scattering_percent": 2.7, "cubic_forces_at_classical_thermal_displacements_percent_of_harmonic": 26, "four_phonon_percent_of_heat_carrying_phonons_scattering": 31, "tunnelling_percent_of_conductivity": 11}, "structure": {"cell": {"a": 12.02, "b": 7.522, "c": 7.362, "beta": 120.33}, "sites": [["Ga", "4a", 0, 0.0523, 0], ["Ga", "4a", 0.1761, 0.4029, 0.5117], ["Te", "4a", 0.0285, 0.3959, 0.1026], ["Te", "4a", 0.2111, 0.1152, 0.7153], ["S", "4a", 0.3703, 0.4449, 0.1327]], "relaxed_in": "r²SCAN+rVV10", "starting_structure": "a calculated one from the Open Quantum Materials Database"}, "ground_state": {"method": "r²SCAN+rVV10", "program": "dft", "energy_above_hull_meV_per_atom": 52, "magnetic_order": "none"}, "notes_on_the_results": {"notes": ["The direction of the lowest principal value lies along b.", "The conductivity would be 57% higher without four-phonon scattering, and 1% lower in the relaxation-time approximation.", "Our own correction for the longest sound waves, which phono3py's mesh samples poorly, gives 14% of the conductivity.", "The grains' walls are taken to scatter every phonon. The conductivity in grains includes 0.11 W/(m K) of tunnelling, which was calculated again with the walls' scattering added to the modes' widths. The values by axis within one grain include tunnelling.", "Tunnelling isn't calculated again for the mean values without four-phonon scattering and with one isotope of each element, but is held at 0.11 W/(m K).", "By the fitted force constants, the lowest optical mode at Γ is 45 cm⁻¹, with 86% of its kinetic energy on Te (72% on Te2 and 14% on Te1) and 12% on Ga; and the lowest mode of the waves that double the cell, at q = (1/2, 1/2, 0), is 32 cm⁻¹, with 52% of its kinetic energy on Te (26% on Te2 and 25% on Te1), 38% on Ga (19% on Ga1 and 19% on Ga2) and 10% on S. Under 40 cm⁻¹ the fit can be off by tens of cm⁻¹, and can hide a weak instability. A mode can be low because its atoms are heavy, so these shares needn't show which atom is held most loosely.", "At 600 K its phonons are strongly damped. Heat then also shifts their frequencies, which is left out, and can change the value by a third or more.", "A separate calculation of its harmonic spectrum, by frozen waves, found no imaginary mode at its own wavevectors.", "The remaining notes are on the crystal's structure and ground state.", "Another structure of this formula, one from OQMD in space group Cc too but with its atoms arranged differently, lies 19 meV per atom below the crystal."]}, "run_times": {"this_property": ["Drawing of randomly displaced supercells: 1 s on 4 vCPUs (Intel Xeon).", "r²SCAN+rVV10 single point, 146 runs: from 6 s (30 atoms, 12 k-points) to 40 s (50 atoms, 6 k-points) on 16 vCPUs, summing to 33 min.", "r²SCAN DFPT permittivity and Born charges with their ground state (10 atoms, 80 k-points, further k-points of its own for the field's response): 74 s on 16 vCPUs (AMD EPYC).", "phono3py and FourPhonon, phonon Boltzmann transport with three-phonon scattering and randomly sampled four-phonon processes, after a fit of force constants to given forces (10 atoms, 810 three-phonon q-points): 5.7 min on 16 vCPUs (AMD EPYC).", "Together these used 11 vCPU-hours."]}}